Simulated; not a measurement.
{"formula": "K3Na3CdBr8", "space_group": "R-3m", "property": "Bader charges", "method": {"name": "r²SCAN+rVV10, with Bader's analysis of the density", "program": "our DFT code", "known_error": "In our tests on over 100 crystals, our DFT code's and VASP's mean charges of an element differed by 0.01 e in the median, and by about 0.3 e at most, in perchlorates, where our DFT code's match a calculation with all the electrons."}, "notes": ["Sites are numbered by element in the order of the structure's list, and are given only where an element's atoms differ by 0.05 e or more.", "A Bader charge is not an oxidation state: in a salt it's usually smaller, and in an alloy it also counts how the atoms share the space.", "Our own script averages the atoms' charges, and gives any maximum of the density on a bond between two like atoms of a non-metal or metalloid to those atoms.", "The remaining notes are on the crystal's structure and ground state.", "The gap of a halide in r²SCAN+rVV10 is typically 25 to 35% too narrow, by our tests."], "structure": {"cell": {"a": 8.537, "c": 22.303}, "sites": [["K", "9d", 0.5, 0, 0.5], ["Na", "9e", 0.5, 0, 0], ["Cd", "3a", 0, 0, 0], ["Br", "6c", 0, 0, 0.2593], ["Br", "18h", 0.158, 0.842, 0.0702]], "relaxed_in": "r²SCAN+rVV10", "starting_structure": "a calculated one from the Alexandria database"}, "values": {"mean_charges_e": {"K": 0.83, "Na": 0.88, "Cd": 1.09, "Br": -0.78}, "charges_of_unlike_sites_e": {"Br1": -0.85, "Br2": -0.75}, "mean_basin_volumes_Å3": {"K": 21.5, "Na": 9.7, "Cd": 17.4, "Br": 42.4}}, "ground_state": {"method": "r²SCAN+rVV10", "program": "our DFT code", "energy_above_hull_meV_per_atom": 22, "magnetic_order": "none"}, "notes_on_the_results": {"notes": ["The basins leave out 4% of the cell, where the density is under 0.001 electrons per bohr³."]}, "run_times": {"this_property": ["Our DFT code, r²SCAN+rVV10 single point with Bader charges (15 atoms, 108 k-points): 65 s on 4 vCPUs (Intel Xeon)."]}}